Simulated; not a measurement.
{"material": "TiB₂ on β-Ga₂O₃(001)", "family": "contacts to zinc oxide and gallium oxide", "design": {"semiconductor": "beta-Ga2O3", "face": "(001)", "contact": "TiB2"}, "name": "TiB₂ on β-Ga₂O₃(001)", "semiconductor": "beta-Ga2O3", "semiconductor_face": "(001)", "contact": "TiB2", "contact_structure": "AlB₂ type", "contact_space_group": "P6/mmm", "spin": "none, so any magnetic order is left out", "terminating_element": null, "segregated_element": null, "method": "Periodic cells of alternating semiconductor and contact, each with two interfaces and its own orientation of the contact, which takes the strain. The learned potential PET-MAD chose each cell's endings and arrangement. The DFT code then relaxed all but the semiconductor's middle in r²SCAN (PAW, 480 eV). A barrier joins r²SCAN's Fermi level to the bulk's HSE06 band edges through the electrostatic potential in that middle. It and the interface energy are means of the cell's two interfaces. The interface energy is against the bulk semiconductor and the strained contact, whose strain energy is the learned potential's, at the chemical potentials given, which are in the middle of any range that is left free, and against the pure element for any added atoms. That with no reservoir has each cell at the potentials that favour it least, of those that the two crystals allow. A relaxation has settled once its forces are under 0.12 eV/Å and the next step promises under 0.03 eV, or once they are under 0.35 eV/Å and two steps have gained under 0.03 eV.", "check_against_measurements": {"summary": "This method failed its comparison with measurements on such contacts. Against published electron barriers of 28 contacts on ZnO and β-Ga₂O₃, it was 0.57 eV off (root mean square), and 0.28 eV too low on average. The difference between two contacts was 0.75 eV off, which is worse than the 0.25 eV of predicting none, as it makes barriers vary with the metal far more than measured ones do. Compounds and interface energies are unchecked. That comparison came before the search was made to favour stoichiometric faces, and a rerun of most of its cases was still worse than predicting none. The calculated gaps of ZnO and β-Ga₂O₃ are only 2.50 and 4.19 eV, against a measured 3.35 (as quoted in Allen's thesis, University of Canterbury, 2008) and 4.88 (as quoted by Mock et al., Physical Review B 96, 245205, 2017), so hole barriers are probably too low. So these values are this method's, and aren't known to be a real contact's.", "properties": {}}, "notes": ["every interface is clean and at 0 K; the search lets the outer 3 to 4 Å of each crystal mix, which for a reactive metal can take up most or all of the contact, as that may be only 11 Å thick", "the search is short and can miss the lowest arrangement, and the barriers have no image lowering or band bending", "the k-mesh is shifted to leave out the zone's centre, so states at a band's very edge aren't sampled; a negative barrier means that the Fermi level lies in the band, and its size is rough", "in choosing the cells, any more or less O than a stoichiometric face has was priced at whichever end of the semiconductor's range of chemical potentials favours it least"], "caution": "Some of these results are doubtful; see the notes after them.", "electron_barrier_eV": 0.34, "hole_barrier_eV": 3.85, "hse06_band_gap_eV": 4.19, "interface_energy_J_per_m2": 1.78, "interface_energy_with_no_reservoir_J_per_m2": 3.51, "values_are": "means over the cells", "cells_without_a_result": 0, "barrier_standard_error_eV": 0.19, "barrier_standard_error_is": "from the 0.27 eV by which such a contact's cells usually scatter", "chemical_potentials_against_the_elements_eV": {"Ga": -2.61, "O": -1.74, "Ti": -1.68, "B": -0.84}, "cells": [{"contact_face": "(10-10)", "contact_strains_percent": [-1.3, -3.3], "area_angstrom2": 74.5, "formula": "B80Ga64O99Ti48", "electron_barrier_eV": 0.32, "hole_barrier_eV": 3.86, "interface_energy_J_per_m2": 1.52, "rough_electron_barriers_at_the_semiconductors_upper_and_lower_faces_from_the_field_in_its_middle_eV": [0.09, 0.56], "k_mesh": [4, 2, 1], "largest_force_eV_per_angstrom": 0.038, "relaxation_settled": true, "thickest_mixed_layer_angstrom": 0.0, "contact_atoms": 128, "contact_atoms_over_3.6_angstrom_from_the_semiconductors": 89, "structure_from_the_learned_potential": {"lattice_angstrom": [[-1.519, 6.128, 0.0], [-12.153, 0.0, 0.0], [-4.786, 0.484, 38.223]], "species": ["Ti", "Ti", "Ti", "Ti", "Ti", "Ti", "Ti", "Ti", "B", "B", "B", "B", "B", "B", "B", "B", "B", "B", "B", "B", "B", "B", "B", "B", "Ti", "Ti", "Ti", "Ti", "Ti", "Ti", "Ti", "Ti", "O", "O", "O", "O", "O", "Ga", "Ga", "Ga", "O", "O", "O", "Ga", "O", "Ga", "Ga", "Ga", "Ga", "O", "O", "O", "O", "O", "O", "O", "O", "Ga", "Ga", "Ga", "Ga", "O", "O", "O", "O", "Ga", "Ga", "Ga", "Ga", "O", "O", "O", "O", "O", "O", "O", "O", "Ga", "Ga", "Ga", "Ga", "O", "O", "O", "O", "Ga", "Ga", "Ga", "Ga", "O", "O", "O", "O", "O", "O", "O", "O", "Ga", "Ga", "Ga", "Ga", "O", "O", "O", "O", "Ga", "Ga", "Ga", "Ga", "O", "O", "O", "O", "O", "O", "O", "O", "Ga", "Ga", "Ga", "Ga", "O", "O", "O", "O", "Ga", "Ga", "Ga", "Ga", "O", "O", "O", "O", "O", "O", "O", "O", "Ga", "Ga", "Ga", "Ga", "O", "O", "O", "O", "Ga", "Ga", "Ga", "Ga", "O", "O", "O", "O", "O", "O", "O", "O", "Ga", "Ga", "Ga", "Ga", "O", "O", "O", "O", "Ga", "Ga", "Ga", "Ga", "O", "O", "O", "O", "O", "O", "O", "O", "Ga", "Ga", "Ga", "Ga", "O", "Ga", "Ga", "O", "O", "O", "Ga", "Ga", "O", "O", "O", "O", "O", "O", "Ti", "Ti", "Ti", "Ti", "Ti", "Ti", "Ti", "Ti", "B", "B", "B", "B", "B", "B", "B", "B", "B", "B", "B", "B", "B", "B", "B", "B", "Ti", "Ti", "Ti", "Ti", "Ti", "Ti", "Ti", "Ti", "B", "B", "B", "B", "B", "B", "B", "B", "B", "B", "B", "B", "B", "B", "B", "B", "Ti", "Ti", "Ti", "Ti", "Ti", "Ti", "Ti", "Ti", "B", "B", "B", "B", "B", "B", "B", "B", "B", "B", "B", "B", "B", "B", "B", "B", "Ti", "Ti", "Ti", "Ti", "Ti", "Ti", "Ti", "Ti", "B", "B", "B", "B", "B", "B", "B", "B", "B", "B", "B", "B", "B", "B", "B", "B"], "cartesian_positions_angstrom": [[-0.456, 0.829, -15.168], [-3.317, 0.055, -15.158], [-4.071, 3.12, -15.141], [-1.218, 3.884, -15.124], [-9.758, 1.581, -15.106], [-7.682, 5.396, -15.106], [-6.92, 2.344, -15.098], [-10.525, 4.629, -15.089], [-3.04, 5.047, -14.285], [-2.263, 1.966, -14.263], [-12.328, 5.811, -14.252], [-5.106, 1.202, -14.243], [-5.88, 4.257, -14.23], [-7.949, 0.414, -14.211], [-11.564, 2.731, -14.193], [-8.724, 3.469, -14.16], [-1.626, 5.48, -13.462], [-4.462, 4.693, -13.412], [-0.836, 2.307, -13.401], [-9.383, 0.046, -13.381], [-6.51, 0.811, -13.378], [-3.682, 1.584, -13.376], [-7.29, 3.861, -13.339], [-10.142, 3.063, -13.308], [-2.662, 3.531, -12.568], [-1.856, 0.435, -12.524], [-5.472, 2.726, -12.505], [-6.228, 5.823, -12.485], [-12.037, 4.364, -12.434], [-11.184, 1.124, -12.425], [-9.127, 5.062, -12.384], [-8.315, 1.818, -12.367], [-1.416, 3.958, -11.252], [-7.678, 0.247, -10.866], [-10.674, 0.04, -10.837], [-1.554, 0.204, -10.688], [-4.578, 0.125, -10.668], [-10.492, 3.508, -10.378], [-7.601, 3.596, -10.383], [-4.335, 3.465, -10.28], [-6.077, 2.427, -10.28], [-9.041, 2.275, -10.194], [-11.915, 2.211, -10.005], [-1.337, 3.084, -9.656], [-2.99, 2.296, -9.635], [-6.128, 0.552, -9.554], [-9.142, 0.42, -9.545], [-12.116, 0.318, -9.518], [-3.064, 0.418, -9.421], [-7.607, 4.724, -8.9], [-10.609, 4.687, -8.853], [-4.529, 4.675, -8.834], [-1.492, 4.661, -8.698], [-7.583, 0.656, -8.205], [-10.594, 0.597, -8.16], [-4.602, 0.624, -8.122], [-1.474, 0.608, -8.103], [-9.112, 4.835, -7.476], [-6.095, 4.841, -7.444], [-12.129, 4.866, -7.368], [-3.03, 4.844, -7.354], [-6.074, 2.921, -7.242], [-12.18, 2.912, -7.223], [-9.119, 2.914, -7.246], [-3.02, 2.94, -7.041], [-10.635, 1.954, -6.844], [-7.598, 1.963, -6.833], [-4.562, 1.96, -6.801], [-1.518, 1.912, -6.753], [-1.498, 5.253, -6.236], [-10.607, 5.196, -6.277], [-7.612, 5.165, -6.297], [-4.576, 5.212, -6.276], [-10.636, 1.513, -5.072], [-7.596, 1.5, -5.069], [-4.566, 1.481, -5.045], [-1.514, 1.451, -5.014], [-1.519, 4.751, -4.484], [-10.634, 4.751, -4.484], [-7.596, 4.751, -4.484], [-4.557, 4.751, -4.484], [-12.153, 3.757, -4.196], [-9.115, 3.757, -4.196], [-6.076, 3.757, -4.196], [-3.038, 3.757, -4.196], [-12.153, 1.848, -3.866], [-9.115, 1.848, -3.866], [-6.076, 1.848, -3.866], [-3.038, 1.848, -3.866], [-1.519, 6.085, -3.178], [-10.634, 6.085, -3.178], [-7.596, 6.085, -3.178], [-4.557, 6.085, -3.178], [-10.634, 2.013, -2.462], [-7.596, 2.013, -2.462], [-4.557, 2.013, -2.462], [-1.519, 2.013, -2.462], [-10.634, 0.123, -1.775], [-7.596, 0.123, -1.775], [-4.557, 0.123, -1.775], [-1.519, 0.123, -1.775], [-12.153, 4.341, -1.445], [-9.115, 4.341, -1.445], [-6.076, 4.341, -1.445], [-3.038, 4.341, -1.445], [-10.634, 3.348, -1.156], [-7.596, 3.348, -1.156], [-4.557, 3.348, -1.156], [-1.519, 3.348, -1.156], [-12.153, 0.476, -0.616], [-9.115, 0.476, -0.616], [-6.076, 0.476, -0.616], [-3.038, 0.476, -0.616], [-10.634, 2.88, 0.616], [-7.596, 2.88, 0.616], [-4.557, 2.88, 0.616], [-1.519, 2.88, 0.616], [-12.153, 0.008, 1.156], [-9.115, 0.008, 1.156], [-6.076, 0.008, 1.156], [-3.038, 0.008, 1.156], [-12.153, 5.143, 1.445], [-9.115, 5.143, 1.445], [-6.076, 5.143, 1.445], [-3.038, 5.143, 1.445], [-12.153, 3.233, 1.775], [-9.115, 3.233, 1.775], [-6.076, 3.233, 1.775], [-3.038, 3.233, 1.775], [-12.153, 1.343, 2.462], [-9.115, 1.343, 2.462], [-6.076, 1.343, 2.462], [-3.038, 1.343, 2.462], [-10.634, 3.399, 3.178], [-7.596, 3.399, 3.178], [-4.557, 3.399, 3.178], [-1.519, 3.399, 3.178], [-10.634, 1.509, 3.866], [-7.596, 1.509, 3.866], [-4.557, 1.509, 3.866], [-1.519, 1.509, 3.866], [-12.153, 5.727, 4.196], [-9.115, 5.727, 4.196], [-6.076, 5.727, 4.196], [-3.038, 5.727, 4.196], [-10.634, 4.734, 4.484], [-7.596, 4.734, 4.484], [-4.557, 4.734, 4.484], [-1.519, 4.734, 4.484], [-12.158, 1.902, 5.021], [-9.101, 1.867, 5.058], [-6.076, 1.865, 5.066], [-3.044, 1.836, 5.084], [-10.63, 4.27, 6.27], [-7.57, 4.31, 6.293], [-4.574, 4.283, 6.281], [-1.543, 4.235, 6.245], [-12.157, 1.447, 6.764], [-6.072, 1.413, 6.821], [-9.108, 1.391, 6.818], [-3.039, 1.408, 6.861], [-10.652, 0.417, 7.055], [-1.497, 0.443, 7.221], [-7.582, 0.427, 7.253], [-4.565, 0.446, 7.28], [-12.168, 4.64, 7.371], [-9.119, 4.624, 7.396], [-3.055, 4.623, 7.389], [-6.054, 4.638, 7.455], [-9.07, 2.757, 8.112], [-12.193, 2.754, 8.115], [-3.088, 2.754, 8.192], [-6.08, 2.689, 8.226], [-1.548, 4.823, 8.716], [-10.659, 4.82, 8.836], [-7.561, 4.769, 8.864], [-4.582, 4.811, 8.869], [-10.602, 2.953, 9.446], [-1.536, 3.037, 9.546], [-7.568, 2.881, 9.564], [-4.51, 2.962, 9.602], [-10.658, 1.067, 9.652], [-0.144, 0.265, 9.697], [-6.151, 0.047, 9.969], [-1.72, 1.14, 10.007], [-7.669, 1.022, 10.182], [-4.608, 1.014, 10.311], [-10.857, 6.022, 10.312], [-4.59, 5.938, 10.436], [-9.103, 3.287, 10.672], [-12.101, 3.138, 10.719], [-6.006, 3.172, 10.836], [-2.974, 3.275, 10.869], [-1.57, 5.495, 11.275], [-7.783, 5.505, 11.87], [-2.414, 2.151, 12.462], [-3.087, 5.038, 12.477], [-5.96, 4.312, 12.485], [-5.262, 1.409, 12.494], [-8.886, 3.564, 12.529], [-11.741, 2.844, 12.55], [-8.117, 0.522, 12.561], [-12.46, 5.861, 12.604], [-3.449, 0.2, 13.372], [-9.916, 1.683, 13.407], [-7.078, 2.448, 13.41], [-4.204, 3.22, 13.431], [-10.644, 4.702, 13.441], [-7.798, 5.53, 13.429], [-0.608, 0.968, 13.439], [-1.333, 3.924, 13.494], [-2.025, 0.54, 14.243], [-6.371, 5.92, 14.244], [-5.637, 2.842, 14.271], [-9.23, 5.126, 14.275], [-8.487, 2.055, 14.282], [-11.332, 1.3, 14.295], [-2.778, 3.585, 14.294], [-12.071, 4.345, 14.32], [-4.577, 4.759, 15.141], [-1.737, 5.512, 15.16], [-6.673, 0.93, 15.154], [-7.424, 3.98, 15.156], [-3.828, 1.689, 15.156], [-9.523, 0.146, 15.176], [-10.275, 3.205, 15.193], [-0.981, 2.44, 15.205], [-5.628, 2.838, 16.059], [-6.388, 5.9, 16.037], [-9.228, 5.131, 16.056], [-8.477, 2.063, 16.069], [-12.082, 4.358, 16.086], [-11.324, 1.296, 16.077], [-2.783, 3.598, 16.072], [-2.023, 0.534, 16.054], [-7.05, 2.452, 16.933], [-7.807, 5.516, 16.926], [-10.656, 4.746, 16.944], [-9.9, 1.68, 16.949], [-1.358, 3.978, 16.95], [-0.6, 0.914, 16.944], [-4.206, 3.219, 16.937], [-3.446, 0.152, 16.923], [-8.094, 0.534, 17.808], [-8.853, 3.599, 17.809], [-11.704, 2.83, 17.826], [-12.464, 5.894, 17.82], [-2.402, 2.064, 17.816], [-3.159, 5.131, 17.812], [-5.247, 1.302, 17.803], [-6.006, 4.367, 17.802], [-7.05, 2.451, 18.688], [-7.809, 5.514, 18.684], [-10.659, 4.746, 18.697], [-9.901, 1.681, 18.699], [-1.357, 3.979, 18.704], [-0.597, 0.914, 18.7], [-4.202, 3.217, 18.694], [-3.443, 0.151, 18.686], [-8.476, 2.067, 19.566], [-9.236, 5.13, 19.564], [-12.086, 4.361, 19.581], [-11.327, 1.297, 19.58], [-2.779, 3.597, 19.581], [-2.019, 0.532, 19.575], [-5.625, 2.835, 19.567], [-6.384, 5.898, 19.562], [-9.523, 0.149, 20.452], [-10.282, 3.215, 20.452], [-0.975, 2.447, 20.463], [-1.735, 5.508, 20.464], [-3.819, 1.686, 20.447], [-4.58, 4.747, 20.452], [-6.671, 0.92, 20.435], [-7.43, 3.984, 20.44], [-8.479, 2.068, 21.315], [-9.239, 5.13, 21.315], [-12.089, 4.358, 21.342], [-11.328, 1.295, 21.337], [-2.776, 3.596, 21.346], [-2.015, 0.53, 21.334], [-5.623, 2.837, 21.322], [-6.382, 5.9, 21.314], [-9.902, 1.684, 22.197], [-10.663, 4.744, 22.199], [-1.355, 3.974, 22.233], [-0.594, 0.909, 22.217], [-4.198, 3.217, 22.215], [-3.437, 0.152, 22.194], [-7.054, 2.454, 22.183], [-7.813, 5.519, 22.173]]}, "structure_relaxed_in_r2scan": {"lattice_angstrom": [[-1.519, 6.128, 0.0], [-12.153, 0.0, 0.0], [-4.829, 0.556, 38.264]], "species": ["Ti", "Ti", "Ti", "Ti", "Ti", "Ti", "Ti", "Ti", "B", "B", "B", "B", "B", "B", "B", "B", "B", "B", "B", "B", "B", "B", "B", "B", "Ti", "Ti", "Ti", "Ti", "Ti", "Ti", "Ti", "Ti", "O", "O", "O", "O", "O", "Ga", "Ga", "Ga", "O", "O", "O", "Ga", "O", "Ga", "Ga", "Ga", "Ga", "O", "O", "O", "O", "O", "O", "O", "O", "Ga", "Ga", "Ga", "Ga", "O", "O", "O", "O", "Ga", "Ga", "Ga", "Ga", "O", "O", "O", "O", "O", "O", "O", "O", "Ga", "Ga", "Ga", "Ga", "O", "O", "O", "O", "Ga", "Ga", "Ga", "Ga", "O", "O", "O", "O", "O", "O", "O", "O", "Ga", "Ga", "Ga", "Ga", "O", "O", "O", "O", "Ga", "Ga", "Ga", "Ga", "O", "O", "O", "O", "O", "O", "O", "O", "Ga", "Ga", "Ga", "Ga", "O", "O", "O", "O", "Ga", "Ga", "Ga", "Ga", "O", "O", "O", "O", "O", "O", "O", "O", "Ga", "Ga", "Ga", "Ga", "O", "O", "O", "O", "Ga", "Ga", "Ga", "Ga", "O", "O", "O", "O", "O", "O", "O", "O", "Ga", "Ga", "Ga", "Ga", "O", "O", "O", "O", "Ga", "Ga", "Ga", "Ga", "O", "O", "O", "O", "O", "O", "O", "O", "Ga", "Ga", "Ga", "Ga", "O", "Ga", "Ga", "O", "O", "O", "Ga", "Ga", "O", "O", "O", "O", "O", "O", "Ti", "Ti", "Ti", "Ti", "Ti", "Ti", "Ti", "Ti", "B", "B", "B", "B", "B", "B", "B", "B", "B", "B", "B", "B", "B", "B", "B", "B", "Ti", "Ti", "Ti", "Ti", "Ti", "Ti", "Ti", "Ti", "B", "B", "B", "B", "B", "B", "B", "B", "B", "B", "B", "B", "B", "B", "B", "B", "Ti", "Ti", "Ti", "Ti", "Ti", "Ti", "Ti", "Ti", "B", "B", "B", "B", "B", "B", "B", "B", "B", "B", "B", "B", "B", "B", "B", "B", "Ti", "Ti", "Ti", "Ti", "Ti", "Ti", "Ti", "Ti", "B", "B", "B", "B", "B", "B", "B", "B", "B", "B", "B", "B", "B", "B", "B", "B"], "cartesian_positions_angstrom": [[-0.433, 0.761, -15.18], [-3.286, -0.012, -15.173], [-4.041, 3.057, -15.149], [-1.19, 3.816, -15.148], [-9.729, 1.514, -15.133], [-7.65, 5.331, -15.119], [-6.885, 2.279, -15.114], [-10.492, 4.562, -15.116], [-3.01, 4.987, -14.314], [-2.233, 1.896, -14.289], [-12.298, 5.741, -14.284], [-5.076, 1.134, -14.262], [-5.85, 4.197, -14.253], [-7.921, 0.346, -14.232], [-11.534, 2.66, -14.236], [-8.691, 3.404, -14.183], [-1.601, 5.409, -13.494], [-4.429, 4.623, -13.432], [-0.805, 2.237, -13.425], [-9.362, -0.037, -13.408], [-6.484, 0.742, -13.398], [-3.649, 1.523, -13.396], [-7.252, 3.808, -13.35], [-10.12, 2.995, -13.332], [-2.633, 3.475, -12.606], [-1.827, 0.366, -12.551], [-5.449, 2.655, -12.532], [-6.186, 5.771, -12.521], [-12.032, 4.257, -12.506], [-11.154, 1.039, -12.495], [-9.096, 4.982, -12.411], [-8.292, 1.74, -12.38], [-1.407, 3.949, -11.272], [-7.678, 0.205, -10.854], [-10.708, 0.122, -10.804], [-1.571, 0.224, -10.674], [-4.596, 0.076, -10.668], [-10.541, 3.486, -10.357], [-7.666, 3.62, -10.376], [-4.361, 3.468, -10.284], [-6.098, 2.435, -10.328], [-9.057, 2.252, -10.195], [-11.96, 2.265, -9.818], [-1.393, 3.131, -9.671], [-3.024, 2.312, -9.594], [-6.148, 0.545, -9.59], [-9.162, 0.416, -9.566], [-12.143, 0.366, -9.517], [-3.083, 0.43, -9.449], [-7.612, 4.721, -8.84], [-10.616, 4.7, -8.814], [-4.538, 4.688, -8.816], [-1.506, 4.69, -8.678], [-7.578, 0.674, -8.192], [-10.596, 0.611, -8.12], [-4.605, 0.64, -8.112], [-1.496, 0.623, -8.065], [-9.111, 4.866, -7.473], [-6.103, 4.865, -7.455], [-12.126, 4.893, -7.371], [-3.037, 4.878, -7.359], [-6.075, 2.944, -7.189], [-12.176, 2.956, -7.092], [-9.122, 2.939, -7.181], [-3.024, 2.972, -6.99], [-10.64, 1.968, -6.836], [-7.598, 1.972, -6.838], [-4.558, 1.974, -6.81], [-1.522, 1.938, -6.748], [-1.502, 5.274, -6.215], [-10.601, 5.229, -6.251], [-7.611, 5.192, -6.268], [-4.585, 5.225, -6.255], [-10.632, 1.522, -5.043], [-7.594, 1.521, -5.049], [-4.565, 1.503, -5.029], [-1.518, 1.468, -4.993], [-1.519, 4.751, -4.484], [-10.634, 4.751, -4.484], [-7.596, 4.751, -4.484], [-4.557, 4.751, -4.484], [-12.153, 3.757, -4.196], [-9.115, 3.757, -4.196], [-6.076, 3.757, -4.196], [-3.038, 3.757, -4.196], [-12.153, 1.848, -3.866], [-9.115, 1.848, -3.866], [-6.076, 1.848, -3.866], [-3.038, 1.848, -3.866], [-1.519, 6.085, -3.178], [-10.634, 6.085, -3.178], [-7.596, 6.085, -3.178], [-4.557, 6.085, -3.178], [-10.634, 2.013, -2.462], [-7.596, 2.013, -2.462], [-4.557, 2.013, -2.462], [-1.519, 2.013, -2.462], [-10.634, 0.123, -1.775], [-7.596, 0.123, -1.775], [-4.557, 0.123, -1.775], [-1.519, 0.123, -1.775], [-12.153, 4.341, -1.445], [-9.115, 4.341, -1.445], [-6.076, 4.341, -1.445], [-3.038, 4.341, -1.445], [-10.634, 3.348, -1.156], [-7.596, 3.348, -1.156], [-4.557, 3.348, -1.156], [-1.519, 3.348, -1.156], [-12.153, 0.476, -0.616], [-9.115, 0.476, -0.616], [-6.076, 0.476, -0.616], [-3.038, 0.476, -0.616], [-10.634, 2.88, 0.616], [-7.596, 2.88, 0.616], [-4.557, 2.88, 0.616], [-1.519, 2.88, 0.616], [-12.153, 0.008, 1.156], [-9.115, 0.008, 1.156], [-6.076, 0.008, 1.156], [-3.038, 0.008, 1.156], [-12.153, 5.143, 1.445], [-9.115, 5.143, 1.445], [-6.076, 5.143, 1.445], [-3.038, 5.143, 1.445], [-12.153, 3.233, 1.775], [-9.115, 3.233, 1.775], [-6.076, 3.233, 1.775], [-3.038, 3.233, 1.775], [-12.153, 1.343, 2.462], [-9.115, 1.343, 2.462], [-6.076, 1.343, 2.462], [-3.038, 1.343, 2.462], [-10.634, 3.399, 3.178], [-7.596, 3.399, 3.178], [-4.557, 3.399, 3.178], [-1.519, 3.399, 3.178], [-10.634, 1.509, 3.866], [-7.596, 1.509, 3.866], [-4.557, 1.509, 3.866], [-1.519, 1.509, 3.866], [-12.153, 5.727, 4.196], [-9.115, 5.727, 4.196], [-6.076, 5.727, 4.196], [-3.038, 5.727, 4.196], [-10.634, 4.734, 4.484], [-7.596, 4.734, 4.484], [-4.557, 4.734, 4.484], [-1.519, 4.734, 4.484], [-12.153, 1.884, 5.0], [-9.103, 1.851, 5.039], [-6.077, 1.844, 5.046], [-3.047, 1.827, 5.057], [-10.617, 4.257, 6.248], [-7.57, 4.304, 6.276], [-4.576, 4.256, 6.253], [-1.537, 4.21, 6.222], [-12.152, 1.419, 6.759], [-6.071, 1.404, 6.823], [-9.114, 1.385, 6.823], [-3.033, 1.394, 6.855], [-10.646, 0.383, 6.995], [-1.5, 0.398, 7.084], [-7.586, 0.411, 7.189], [-4.561, 0.424, 7.225], [-12.157, 4.603, 7.372], [-9.115, 4.611, 7.413], [-3.054, 4.593, 7.39], [-6.047, 4.612, 7.457], [-9.057, 2.749, 8.098], [-12.165, 2.738, 8.074], [-3.094, 2.737, 8.158], [-6.082, 2.688, 8.197], [-1.527, 4.78, 8.697], [-10.646, 4.797, 8.816], [-7.568, 4.788, 8.844], [-4.558, 4.795, 8.82], [-10.579, 2.934, 9.474], [-1.498, 2.985, 9.556], [-7.545, 2.89, 9.587], [-4.487, 2.958, 9.63], [-10.618, 1.045, 9.591], [-0.074, 0.207, 9.716], [-6.128, 0.031, 10.009], [-1.654, 1.083, 9.79], [-7.644, 1.017, 10.151], [-4.608, 1.008, 10.344], [-10.823, 6.026, 10.306], [-4.5, 5.952, 10.402], [-9.08, 3.282, 10.681], [-12.073, 3.089, 10.716], [-6.012, 3.286, 10.778], [-2.942, 3.152, 10.844], [-1.559, 5.457, 11.282], [-7.797, 5.526, 11.928], [-2.432, 2.17, 12.546], [-3.089, 5.092, 12.551], [-5.977, 4.306, 12.536], [-5.242, 1.381, 12.575], [-8.908, 3.559, 12.569], [-11.757, 2.858, 12.592], [-8.136, 0.526, 12.612], [-12.487, 5.857, 12.65], [-3.455, 0.188, 13.415], [-9.936, 1.685, 13.435], [-7.078, 2.446, 13.43], [-4.211, 3.235, 13.464], [-10.66, 4.717, 13.466], [-7.804, 5.524, 13.467], [-0.623, 0.972, 13.467], [-1.347, 3.942, 13.529], [-2.037, 0.55, 14.299], [-6.378, 5.922, 14.296], [-5.643, 2.844, 14.304], [-9.245, 5.123, 14.31], [-8.5, 2.066, 14.31], [-11.344, 1.314, 14.331], [-2.792, 3.599, 14.334], [-12.082, 4.348, 14.357], [-4.588, 4.76, 15.181], [-1.748, 5.521, 15.197], [-6.687, 0.937, 15.184], [-7.436, 3.977, 15.181], [-3.833, 1.697, 15.198], [-9.536, 0.156, 15.195], [-10.29, 3.207, 15.22], [-0.989, 2.448, 15.225], [-5.638, 2.843, 16.083], [-6.403, 5.908, 16.065], [-9.238, 5.135, 16.077], [-8.488, 2.067, 16.086], [-12.093, 4.365, 16.11], [-11.335, 1.304, 16.099], [-2.795, 3.605, 16.101], [-2.034, 0.542, 16.084], [-7.063, 2.456, 16.959], [-7.82, 5.52, 16.955], [-10.667, 4.75, 16.966], [-9.913, 1.685, 16.972], [-1.369, 3.985, 16.976], [-0.608, 0.919, 16.971], [-4.216, 3.224, 16.967], [-3.456, 0.158, 16.956], [-8.107, 0.54, 17.834], [-8.866, 3.603, 17.832], [-11.716, 2.836, 17.849], [-12.476, 5.9, 17.847], [-2.413, 2.07, 17.842], [-3.171, 5.137, 17.841], [-5.262, 1.308, 17.832], [-6.018, 4.371, 17.83], [-7.063, 2.456, 18.714], [-7.822, 5.52, 18.708], [-10.672, 4.752, 18.721], [-9.913, 1.686, 18.723], [-1.368, 3.987, 18.729], [-0.608, 0.92, 18.727], [-4.214, 3.223, 18.721], [-3.456, 0.158, 18.715], [-8.489, 2.073, 19.592], [-9.248, 5.136, 19.591], [-12.097, 4.366, 19.607], [-11.338, 1.302, 19.605], [-2.788, 3.602, 19.607], [-2.03, 0.538, 19.601], [-5.638, 2.84, 19.592], [-6.396, 5.901, 19.588], [-9.535, 0.154, 20.479], [-10.293, 3.22, 20.476], [-0.984, 2.452, 20.492], [-1.745, 5.514, 20.493], [-3.831, 1.69, 20.476], [-4.591, 4.751, 20.478], [-6.684, 0.926, 20.465], [-7.444, 3.989, 20.467], [-8.492, 2.074, 21.344], [-9.252, 5.136, 21.341], [-12.1, 4.364, 21.367], [-11.338, 1.302, 21.365], [-2.787, 3.603, 21.368], [-2.026, 0.538, 21.36], [-5.637, 2.843, 21.346], [-6.396, 5.904, 21.339], [-9.915, 1.692, 22.231], [-10.675, 4.75, 22.231], [-1.365, 3.977, 22.265], [-0.606, 0.916, 22.247], [-4.208, 3.219, 22.238], [-3.45, 0.156, 22.217], [-7.067, 2.459, 22.212], [-7.826, 5.524, 22.199]]}}, {"contact_face": "(10-10)", "contact_strains_percent": [0.4, -4.9], "area_angstrom2": 74.5, "formula": "B80Ga64O96Ti48", "electron_barrier_eV": 0.35, "hole_barrier_eV": 3.84, "interface_energy_J_per_m2": 2.04, "k_mesh": [4, 2, 1], "largest_force_eV_per_angstrom": 0.05, "relaxation_settled": true, "thickest_mixed_layer_angstrom": 0.0, "contact_atoms": 128, "contact_atoms_over_3.6_angstrom_from_the_semiconductors": 88, "structure_from_the_learned_potential": {"lattice_angstrom": [[-6.077, 0.0, 0.0], [0.0, -12.256, 0.0], [1.447, 2.808, 37.815]], "species": ["Ti", "Ti", "Ti", "Ti", "Ti", "Ti", "Ti", "Ti", "B", "B", "B", "B", "B", "B", "B", "B", "B", "B", "B", "B", "B", "B", "B", "B", "Ti", "Ti", "Ti", "Ti", "Ti", "Ti", "Ti", "Ti", "O", "O", "O", "O", "O", "O", "Ga", "Ga", "Ga", "Ga", "O", "O", "Ga", "Ga", "Ga", "Ga", "O", "O", "O", "O", "O", "O", "O", "O", "Ga", "Ga", "Ga", "Ga", "O", "O", "O", "O", "Ga", "Ga", "Ga", "Ga", "O", "O", "O", "O", "O", "O", "O", "O", "Ga", "Ga", "Ga", "Ga", "O", "O", "O", "O", "Ga", "Ga", "Ga", "Ga", "O", "O", "O", "O", "O", "O", "O", "O", "Ga", "Ga", "Ga", "Ga", "O", "O", "O", "O", "Ga", "Ga", "Ga", "Ga", "O", "O", "O", "O", "O", "O", "O", "O", "Ga", "Ga", "Ga", "Ga", "O", "O", "O", "O", "Ga", "Ga", "Ga", "Ga", "O", "O", "O", "O", "O", "O", "O", "O", "Ga", "Ga", "Ga", "Ga", "O", "O", "O", "O", "Ga", "Ga", "Ga", "Ga", "O", "O", "O", "O", "O", "O", "O", "O", "Ga", "Ga", "Ga", "Ga", "O", "O", "O", "O", "Ga", "Ga", "Ga", "Ga", "O", "O", "O", "O", "O", "O", "O", "O", "Ga", "Ga", "Ga", "Ga", "O", "O", "Ga", "Ga", "Ga", "Ga", "O", "O", "O", "O", "O", "O", "Ti", "Ti", "Ti", "Ti", "Ti", "Ti", "Ti", "Ti", "B", "B", "B", "B", "B", "B", "B", "B", "B", "B", "B", "B", "B", "B", "B", "B", "Ti", "Ti", "Ti", "Ti", "Ti", "Ti", "Ti", "Ti", "B", "B", "B", "B", "B", "B", "B", "B", "B", "B", "B", "B", "B", "B", "B", "B", "Ti", "Ti", "Ti", "Ti", "Ti", "Ti", "Ti", "Ti", "B", "B", "B", "B", "B", "B", "B", "B", "B", "B", "B", "B", "B", "B", "B", "B", "Ti", "Ti", "Ti", "Ti", "Ti", "Ti", "Ti", "Ti", "B", "B", "B", "B", "B", "B", "B", "B", "B", "B", "B", "B", "B", "B", "B", "B"], "cartesian_positions_angstrom": [[-2.275, -10.436, -14.973], [-5.313, -10.436, -14.973], [-2.245, -7.39, -14.951], [-5.284, -7.39, -14.951], [-5.28, -4.312, -14.931], [-2.241, -4.312, -14.931], [-2.273, -1.264, -14.934], [-5.311, -1.264, -14.934], [-3.816, -11.956, -14.087], [-0.777, -11.956, -14.086], [-3.737, -5.845, -14.058], [-0.699, -5.845, -14.058], [-3.782, -8.936, -14.049], [-0.744, -8.936, -14.049], [-0.738, -2.799, -13.993], [-3.776, -2.799, -13.993], [-2.31, -11.946, -13.268], [-5.349, -11.946, -13.268], [-2.203, -5.857, -13.241], [-5.241, -5.857, -13.241], [-2.268, -8.94, -13.202], [-5.306, -8.94, -13.202], [-5.294, -2.804, -13.175], [-2.256, -2.803, -13.175], [-3.74, -7.35, -12.33], [-0.702, -7.35, -12.33], [-3.844, -1.143, -12.302], [-0.806, -1.142, -12.302], [-3.802, -10.515, -12.231], [-0.763, -10.515, -12.231], [-3.693, -4.411, -12.114], [-0.654, -4.41, -12.113], [-1.053, -11.995, -10.803], [-4.092, -11.994, -10.803], [-3.531, -6.168, -10.774], [-0.494, -6.168, -10.773], [-5.13, -4.157, -10.567], [-2.091, -4.157, -10.566], [-5.408, -2.317, -10.515], [-2.376, -2.317, -10.515], [-4.435, -8.775, -10.228], [-1.396, -8.775, -10.229], [-5.888, -9.952, -10.01], [-2.849, -9.951, -10.009], [-4.93, -5.766, -9.537], [-1.892, -5.766, -9.536], [-5.812, -11.772, -9.431], [-2.774, -11.772, -9.431], [-5.803, -1.398, -8.854], [-2.764, -1.398, -8.853], [-4.698, -7.59, -8.781], [-1.659, -7.591, -8.781], [-3.2, -5.509, -8.164], [-0.16, -5.509, -8.164], [-1.347, -11.61, -8.11], [-4.385, -11.61, -8.11], [-4.467, -1.304, -7.423], [-1.429, -1.304, -7.423], [-3.122, -7.41, -7.392], [-0.084, -7.41, -7.392], [-4.537, -3.23, -7.272], [-1.499, -3.229, -7.272], [-3.044, -9.318, -7.139], [-6.082, -9.318, -7.139], [-3.024, -4.176, -6.836], [-6.062, -4.176, -6.836], [-1.519, -10.287, -6.784], [-4.557, -10.287, -6.784], [-4.618, -7.024, -6.26], [-2.977, -0.965, -6.283], [-1.58, -7.024, -6.259], [0.061, -0.965, -6.284], [-4.56, -10.783, -5.039], [-3.035, -4.616, -5.067], [-1.522, -10.783, -5.039], [0.004, -4.616, -5.067], [-4.557, -7.505, -4.484], [-3.038, -1.377, -4.484], [-1.519, -7.505, -4.484], [0.0, -1.377, -4.484], [-4.557, -2.371, -4.196], [-3.038, -8.498, -4.196], [-1.519, -2.371, -4.196], [0.0, -8.498, -4.196], [-4.557, -4.28, -3.866], [-3.038, -10.408, -3.866], [-1.519, -4.28, -3.866], [0.0, -10.408, -3.866], [-4.557, -6.171, -3.178], [-3.038, -0.043, -3.178], [-1.519, -6.171, -3.178], [0.0, -0.043, -3.178], [-4.557, -10.242, -2.462], [-3.038, -4.115, -2.462], [-1.519, -10.242, -2.462], [0.0, -4.115, -2.462], [-4.557, -12.133, -1.775], [-3.038, -6.005, -1.775], [-1.519, -12.133, -1.775], [0.0, -6.005, -1.775], [-4.557, -1.787, -1.445], [-3.038, -7.915, -1.445], [-1.519, -1.787, -1.445], [0.0, -7.915, -1.445], [-4.557, -8.908, -1.156], [-3.038, -2.78, -1.156], [-1.519, -8.908, -1.156], [0.0, -2.78, -1.156], [-4.557, -5.652, -0.616], [-3.038, -11.78, -0.616], [-1.519, -5.652, -0.616], [0.0, -11.78, -0.616], [-4.557, -9.376, 0.616], [-3.038, -3.248, 0.616], [-1.519, -9.376, 0.616], [0.0, -3.248, 0.616], [-4.557, -6.119, 1.156], [-3.038, -12.247, 1.156], [-1.519, -6.119, 1.156], [0.0, -12.247, 1.156], [-4.557, -0.985, 1.445], [-3.038, -7.113, 1.445], [-1.519, -0.985, 1.445], [0.0, -7.113, 1.445], [-4.557, -2.894, 1.775], [-3.038, -9.022, 1.775], [-1.519, -2.894, 1.775], [0.0, -9.022, 1.775], [-4.557, -4.785, 2.462], [-3.038, -10.913, 2.462], [-1.519, -4.785, 2.462], [0.0, -10.913, 2.462], [-4.557, -8.857, 3.178], [-3.038, -2.729, 3.178], [-1.519, -8.857, 3.178], [0.0, -2.729, 3.178], [-4.557, -10.747, 3.866], [-3.038, -4.619, 3.866], [-1.519, -10.747, 3.866], [0.0, -4.619, 3.866], [-4.557, -0.401, 4.196], [-3.038, -6.529, 4.196], [-1.519, -0.401, 4.196], [0.0, -6.529, 4.196], [-4.557, -7.522, 4.484], [-3.038, -1.394, 4.484], [-1.519, -7.522, 4.484], [0.0, -1.394, 4.484], [-4.561, -4.282, 5.067], [-3.036, -10.372, 5.04], [-1.523, -4.282, 5.067], [0.002, -10.372, 5.04], [-4.616, -7.937, 6.282], [-2.98, -1.87, 6.263], [-1.578, -7.937, 6.283], [0.059, -1.871, 6.262], [-3.039, -10.871, 6.783], [-0.001, -10.871, 6.783], [-1.533, -4.722, 6.835], [-4.571, -4.722, 6.835], [-4.552, -11.835, 7.143], [-1.514, -11.835, 7.143], [-0.02, -5.669, 7.269], [-3.058, -5.669, 7.269], [-0.088, -7.593, 7.419], [-3.126, -7.593, 7.419], [-1.438, -1.487, 7.397], [-4.477, -1.487, 7.398], [-3.203, -9.546, 8.11], [-0.165, -9.546, 8.11], [-4.4, -3.39, 8.163], [-1.362, -3.39, 8.163], [-2.898, -1.308, 8.786], [-5.937, -1.308, 8.786], [-4.831, -7.499, 8.848], [-1.792, -7.498, 8.849], [-1.771, -9.384, 9.422], [-4.81, -9.385, 9.421], [-5.721, -3.136, 9.532], [-2.683, -3.135, 9.532], [-4.7, -11.208, 10.009], [-1.661, -11.208, 10.009], [-0.066, -0.128, 10.246], [-3.105, -0.128, 10.246], [-5.25, -6.587, 10.501], [-2.218, -6.587, 10.502], [-5.533, -4.747, 10.558], [-2.494, -4.746, 10.559], [-1.049, -2.736, 10.767], [-4.088, -2.736, 10.767], [-0.478, -9.152, 10.808], [-3.517, -9.153, 10.807], [-0.895, -4.485, 12.108], [-3.933, -4.484, 12.108], [-0.79, -10.621, 12.228], [-3.828, -10.621, 12.228], [-0.738, -7.743, 12.304], [-3.776, -7.742, 12.304], [-0.863, -1.551, 12.32], [-3.901, -1.55, 12.32], [-5.372, -6.087, 13.177], [-2.334, -6.087, 13.177], [-2.329, -12.203, 13.194], [-5.367, -12.203, 13.194], [-2.393, -3.037, 13.234], [-5.431, -3.037, 13.234], [-2.28, -9.196, 13.267], [-5.318, -9.196, 13.267], [-3.853, -6.092, 13.995], [-0.815, -6.092, 13.995], [-0.815, -12.211, 14.038], [-3.854, -12.211, 14.038], [-0.858, -3.047, 14.051], [-3.897, -3.047, 14.051], [-3.814, -9.188, 14.086], [-0.776, -9.188, 14.086], [-2.318, -7.626, 14.932], [-5.357, -7.626, 14.932], [-5.39, -4.578, 14.927], [-2.351, -4.578, 14.927], [-2.35, -1.5, 14.941], [-5.389, -1.5, 14.941], [-2.319, -10.711, 14.966], [-5.357, -10.711, 14.966], [-0.816, -6.102, 15.82], [-0.833, -3.043, 15.838], [-0.813, 0.022, 15.842], [-0.799, -9.172, 15.854], [-3.854, -6.102, 15.82], [-3.871, -3.043, 15.838], [-3.851, 0.022, 15.842], [-3.837, -9.172, 15.854], [-5.374, -6.101, 16.696], [-5.384, -3.041, 16.706], [-5.371, 0.022, 16.715], [-5.362, -9.168, 16.717], [-2.336, -6.101, 16.696], [-2.346, -3.041, 16.706], [-2.333, 0.022, 16.715], [-2.324, -9.168, 16.717], [-3.856, -4.573, 17.58], [-3.855, -1.508, 17.588], [-3.849, -10.705, 17.596], [-3.849, -7.632, 17.581], [-0.818, -4.573, 17.58], [-0.817, -1.508, 17.588], [-0.81, -10.705, 17.596], [-0.811, -7.632, 17.581], [-5.373, -6.102, 18.46], [-5.374, -3.041, 18.467], [-5.371, 0.021, 18.476], [-5.37, -9.169, 18.469], [-2.334, -6.102, 18.46], [-2.336, -3.041, 18.467], [-2.333, 0.021, 18.476], [-2.332, -9.169, 18.469], [-3.854, -6.103, 19.335], [-3.851, -3.04, 19.343], [-3.852, 0.021, 19.352], [-3.854, -9.17, 19.342], [-0.815, -6.103, 19.335], [-0.813, -3.04, 19.343], [-0.813, 0.021, 19.352], [-0.816, -9.17, 19.342], [-2.33, -4.572, 20.219], [-2.328, -1.507, 20.228], [-2.335, -10.706, 20.228], [-2.336, -7.634, 20.212], [-5.368, -4.572, 20.219], [-5.366, -1.507, 20.228], [-5.373, -10.706, 20.228], [-5.374, -7.634, 20.212], [-3.855, -6.104, 21.093], [-3.841, -3.039, 21.103], [-3.85, 0.02, 21.117], [-3.862, -9.17, 21.095], [-0.816, -6.104, 21.093], [-0.803, -3.039, 21.103], [-0.812, 0.02, 21.117], [-0.824, -9.17, 21.095], [-2.336, -6.105, 21.966], [-2.316, -3.038, 21.971], [-2.33, 0.02, 21.993], [-2.348, -9.165, 21.958], [-5.374, -6.105, 21.966], [-5.354, -3.038, 21.971], [-5.368, 0.02, 21.993], [-5.387, -9.165, 21.958]]}, "structure_relaxed_in_r2scan": {"lattice_angstrom": [[-6.077, 0.0, 0.0], [0.0, -12.256, 0.0], [1.513, 2.751, 37.828]], "species": ["Ti", "Ti", "Ti", "Ti", "Ti", "Ti", "Ti", "Ti", "B", "B", "B", "B", "B", "B", "B", "B", "B", "B", "B", "B", "B", "B", "B", "B", "Ti", "Ti", "Ti", "Ti", "Ti", "Ti", "Ti", "Ti", "O", "O", "O", "O", "O", "O", "Ga", "Ga", "Ga", "Ga", "O", "O", "Ga", "Ga", "Ga", "Ga", "O", "O", "O", "O", "O", "O", "O", "O", "Ga", "Ga", "Ga", "Ga", "O", "O", "O", "O", "Ga", "Ga", "Ga", "Ga", "O", "O", "O", "O", "O", "O", "O", "O", "Ga", "Ga", "Ga", "Ga", "O", "O", "O", "O", "Ga", "Ga", "Ga", "Ga", "O", "O", "O", "O", "O", "O", "O", "O", "Ga", "Ga", "Ga", "Ga", "O", "O", "O", "O", "Ga", "Ga", "Ga", "Ga", "O", "O", "O", "O", "O", "O", "O", "O", "Ga", "Ga", "Ga", "Ga", "O", "O", "O", "O", "Ga", "Ga", "Ga", "Ga", "O", "O", "O", "O", "O", "O", "O", "O", "Ga", "Ga", "Ga", "Ga", "O", "O", "O", "O", "Ga", "Ga", "Ga", "Ga", "O", "O", "O", "O", "O", "O", "O", "O", "Ga", "Ga", "Ga", "Ga", "O", "O", "O", "O", "Ga", "Ga", "Ga", "Ga", "O", "O", "O", "O", "O", "O", "O", "O", "Ga", "Ga", "Ga", "Ga", "O", "O", "Ga", "Ga", "Ga", "Ga", "O", "O", "O", "O", "O", "O", "Ti", "Ti", "Ti", "Ti", "Ti", "Ti", "Ti", "Ti", "B", "B", "B", "B", "B", "B", "B", "B", "B", "B", "B", "B", "B", "B", "B", "B", "Ti", "Ti", "Ti", "Ti", "Ti", "Ti", "Ti", "Ti", "B", "B", "B", "B", "B", "B", "B", "B", "B", "B", "B", "B", "B", "B", "B", "B", "Ti", "Ti", "Ti", "Ti", "Ti", "Ti", "Ti", "Ti", "B", "B", "B", "B", "B", "B", "B", "B", "B", "B", "B", "B", "B", "B", "B", "B", "Ti", "Ti", "Ti", "Ti", "Ti", "Ti", "Ti", "Ti", "B", "B", "B", "B", "B", "B", "B", "B", "B", "B", "B", "B", "B", "B", "B", "B"], "cartesian_positions_angstrom": [[-2.308, -10.405, -14.987], [-5.346, -10.405, -14.987], [-2.284, -7.355, -14.95], [-5.322, -7.355, -14.95], [-5.32, -4.276, -14.917], [-2.281, -4.276, -14.917], [-2.308, -1.229, -14.939], [-5.346, -1.229, -14.939], [-3.844, -11.914, -14.089], [-0.806, -11.914, -14.089], [-3.779, -5.817, -14.054], [-0.741, -5.817, -14.054], [-3.819, -8.908, -14.052], [-0.781, -8.908, -14.052], [-0.774, -2.753, -13.984], [-3.812, -2.753, -13.984], [-2.337, -11.902, -13.279], [-5.376, -11.902, -13.279], [-2.244, -5.822, -13.242], [-5.282, -5.822, -13.242], [-2.302, -8.91, -13.212], [-5.34, -8.91, -13.212], [-5.332, -2.748, -13.152], [-2.294, -2.748, -13.152], [-3.776, -7.336, -12.336], [-0.738, -7.336, -12.336], [-3.874, -1.073, -12.315], [-0.836, -1.073, -12.314], [-3.826, -10.48, -12.257], [-0.788, -10.48, -12.257], [-3.74, -4.39, -12.142], [-0.702, -4.389, -12.142], [-1.115, -11.984, -10.764], [-4.153, -11.984, -10.764], [-3.571, -6.192, -10.741], [-0.533, -6.193, -10.742], [-5.156, -4.173, -10.564], [-2.116, -4.172, -10.563], [-5.43, -2.341, -10.519], [-2.399, -2.342, -10.519], [-4.453, -8.773, -10.214], [-1.415, -8.772, -10.214], [-5.926, -9.947, -9.991], [-2.887, -9.946, -9.991], [-5.019, -5.794, -9.574], [-1.98, -5.793, -9.574], [-5.781, -11.773, -9.465], [-2.743, -11.773, -9.465], [-5.8, -1.4, -8.839], [-2.76, -1.399, -8.838], [-4.716, -7.59, -8.746], [-1.68, -7.591, -8.745], [-3.178, -5.507, -8.121], [-0.14, -5.506, -8.121], [-1.353, -11.61, -8.087], [-4.391, -11.609, -8.086], [-4.447, -1.28, -7.43], [-1.408, -1.281, -7.428], [-3.14, -7.39, -7.388], [-0.101, -7.389, -7.389], [-4.507, -3.205, -7.21], [-1.469, -3.206, -7.21], [-3.061, -9.304, -7.086], [-6.1, -9.304, -7.086], [-2.992, -4.171, -6.836], [-6.03, -4.17, -6.836], [-1.537, -10.286, -6.79], [-4.576, -10.285, -6.79], [-4.63, -7.012, -6.235], [-2.964, -0.949, -6.265], [-1.591, -7.013, -6.235], [0.075, -0.949, -6.264], [-4.562, -10.768, -5.021], [-3.03, -4.602, -5.045], [-1.523, -10.768, -5.021], [0.009, -4.602, -5.045], [-4.557, -7.505, -4.484], [-3.038, -1.377, -4.484], [-1.519, -7.505, -4.484], [0.0, -1.377, -4.484], [-4.557, -2.371, -4.196], [-3.038, -8.498, -4.196], [-1.519, -2.371, -4.196], [0.0, -8.498, -4.196], [-4.557, -4.28, -3.866], [-3.038, -10.408, -3.866], [-1.519, -4.28, -3.866], [0.0, -10.408, -3.866], [-4.557, -6.171, -3.178], [-3.038, -0.043, -3.178], [-1.519, -6.171, -3.178], [0.0, -0.043, -3.178], [-4.557, -10.242, -2.462], [-3.038, -4.115, -2.462], [-1.519, -10.242, -2.462], [0.0, -4.115, -2.462], [-4.557, -12.133, -1.775], [-3.038, -6.005, -1.775], [-1.519, -12.133, -1.775], [0.0, -6.005, -1.775], [-4.557, -1.787, -1.445], [-3.038, -7.915, -1.445], [-1.519, -1.787, -1.445], [0.0, -7.915, -1.445], [-4.557, -8.908, -1.156], [-3.038, -2.78, -1.156], [-1.519, -8.908, -1.156], [0.0, -2.78, -1.156], [-4.557, -5.652, -0.616], [-3.038, -11.78, -0.616], [-1.519, -5.652, -0.616], [0.0, -11.78, -0.616], [-4.557, -9.376, 0.616], [-3.038, -3.248, 0.616], [-1.519, -9.376, 0.616], [0.0, -3.248, 0.616], [-4.557, -6.119, 1.156], [-3.038, -12.247, 1.156], [-1.519, -6.119, 1.156], [0.0, -12.247, 1.156], [-4.557, -0.985, 1.445], [-3.038, -7.113, 1.445], [-1.519, -0.985, 1.445], [0.0, -7.113, 1.445], [-4.557, -2.894, 1.775], [-3.038, -9.022, 1.775], [-1.519, -2.894, 1.775], [0.0, -9.022, 1.775], [-4.557, -4.785, 2.462], [-3.038, -10.913, 2.462], [-1.519, -4.785, 2.462], [0.0, -10.913, 2.462], [-4.557, -8.857, 3.178], [-3.038, -2.729, 3.178], [-1.519, -8.857, 3.178], [0.0, -2.729, 3.178], [-4.557, -10.747, 3.866], [-3.038, -4.619, 3.866], [-1.519, -10.747, 3.866], [0.0, -4.619, 3.866], [-4.557, -0.401, 4.196], [-3.038, -6.529, 4.196], [-1.519, -0.401, 4.196], [0.0, -6.529, 4.196], [-4.557, -7.522, 4.484], [-3.038, -1.394, 4.484], [-1.519, -7.522, 4.484], [0.0, -1.394, 4.484], [-4.567, -4.295, 5.045], [-3.035, -10.386, 5.022], [-1.529, -4.295, 5.045], [0.003, -10.386, 5.022], [-4.639, -7.945, 6.265], [-2.972, -1.881, 6.238], [-1.6, -7.945, 6.266], [0.066, -1.881, 6.237], [-3.028, -10.862, 6.791], [0.01, -10.863, 6.791], [-1.571, -4.719, 6.837], [-4.61, -4.719, 6.837], [-4.542, -11.844, 7.088], [-1.504, -11.844, 7.088], [-0.057, -5.685, 7.21], [-3.095, -5.685, 7.21], [-0.119, -7.61, 7.43], [-3.158, -7.61, 7.428], [-1.425, -1.501, 7.392], [-4.463, -1.501, 7.392], [-3.217, -9.538, 8.089], [-0.179, -9.54, 8.088], [-4.427, -3.386, 8.127], [-1.389, -3.385, 8.127], [-2.891, -1.297, 8.746], [-5.93, -1.297, 8.746], [-4.851, -7.49, 8.841], [-1.815, -7.49, 8.84], [-1.832, -9.371, 9.468], [-4.871, -9.371, 9.467], [-5.647, -3.098, 9.57], [-2.609, -3.098, 9.57], [-4.72, -11.196, 10.008], [-1.682, -11.196, 10.008], [-0.113, -0.122, 10.222], [-3.151, -0.122, 10.222], [-5.231, -6.546, 10.52], [-2.195, -6.546, 10.52], [-5.511, -4.716, 10.562], [-2.472, -4.716, 10.562], [-1.017, -2.696, 10.741], [-4.056, -2.696, 10.741], [-0.427, -9.155, 10.766], [-3.466, -9.155, 10.766], [-0.853, -4.495, 12.14], [-3.891, -4.495, 12.14], [-0.769, -10.658, 12.255], [-3.807, -10.658, 12.255], [-0.717, -7.81, 12.315], [-3.755, -7.81, 12.315], [-0.819, -1.551, 12.335], [-3.857, -1.551, 12.335], [-5.338, -6.135, 13.151], [-2.3, -6.135, 13.151], [-2.294, -12.228, 13.21], [-5.332, -12.228, 13.21], [-2.351, -3.062, 13.241], [-5.389, -3.062, 13.241], [-2.255, -9.236, 13.279], [-5.294, -9.236, 13.279], [-3.82, -6.13, 13.983], [-0.781, -6.13, 13.983], [-0.776, -12.231, 14.049], [-3.814, -12.231, 14.049], [-0.816, -3.066, 14.053], [-3.854, -3.066, 14.053], [-3.787, -9.224, 14.088], [-0.749, -9.224, 14.089], [-2.286, -7.653, 14.938], [-5.325, -7.653, 14.938], [-5.352, -4.606, 14.916], [-2.313, -4.606, 14.916], [-2.311, -1.527, 14.948], [-5.35, -1.527, 14.948], [-2.287, -10.733, 14.986], [-5.325, -10.733, 14.986], [-0.783, -6.126, 15.814], [-0.795, -3.074, 15.837], [-0.778, -0.002, 15.85], [-0.768, -9.197, 15.86], [-3.821, -6.126, 15.814], [-3.834, -3.074, 15.837], [-3.816, -0.002, 15.85], [-3.806, -9.197, 15.86], [-5.34, -6.125, 16.687], [-5.347, -3.072, 16.701], [-5.337, -0.005, 16.721], [-5.33, -9.192, 16.72], [-2.301, -6.125, 16.687], [-2.309, -3.072, 16.701], [-2.299, -0.005, 16.721], [-2.292, -9.192, 16.72], [-3.823, -4.598, 17.591], [-3.822, -1.535, 17.6], [-3.816, -10.728, 17.61], [-3.818, -7.654, 17.591], [-0.785, -4.598, 17.591], [-0.784, -1.535, 17.6], [-0.778, -10.728, 17.61], [-0.78, -7.654, 17.591], [-5.341, -6.125, 18.465], [-5.341, -3.066, 18.476], [-5.338, -0.006, 18.489], [-5.338, -9.194, 18.48], [-2.302, -6.125, 18.465], [-2.302, -3.066, 18.476], [-2.3, -0.006, 18.489], [-2.3, -9.194, 18.48], [-3.821, -6.124, 19.338], [-3.819, -3.064, 19.351], [-3.819, -0.005, 19.362], [-3.822, -9.192, 19.348], [-0.783, -6.124, 19.338], [-0.781, -3.064, 19.351], [-0.781, -0.005, 19.362], [-0.783, -9.192, 19.348], [-2.299, -4.595, 20.228], [-2.298, -1.532, 20.237], [-2.303, -10.732, 20.236], [-2.305, -7.659, 20.217], [-5.338, -4.595, 20.228], [-5.337, -1.532, 20.237], [-5.342, -10.732, 20.236], [-5.344, -7.659, 20.217], [-3.822, -6.125, 21.106], [-3.812, -3.058, 21.126], [-3.82, -0.005, 21.141], [-3.829, -9.195, 21.108], [-0.784, -6.125, 21.106], [-0.774, -3.058, 21.126], [-0.781, -0.005, 21.141], [-0.791, -9.195, 21.108], [-2.304, -6.129, 21.976], [-2.288, -3.057, 21.99], [-2.299, -0.005, 22.014], [-2.314, -9.19, 21.968], [-5.343, -6.129, 21.976], [-5.326, -3.056, 21.99], [-5.338, -0.005, 22.014], [-5.352, -9.19, 21.968]]}}], "notes_on_the_results": {"notes": ["at electron barriers under 0.31 eV the Fermi level is inside r²SCAN's own conduction band, whose electrons may hold the barrier up", "the search could add or remove atoms at the chemical potentials given, as if from a reservoir, and the interface energy includes what that gained; had the two crystals been their only source, with pure elements left over, the same cells would give 3.51 J/m², or less if those elements reacted in turn", "the valence edge is the highest level on the k-mesh, without spin–orbit coupling, so the gap and the hole barrier may be a little over this method's converged values"]}, "run_times": ["structure search with the learned potential PET-MAD, 6 runs (286 to 291 atoms): 901 to 2,552 s each on 16 vCPUs (AMD EPYC, Intel Xeon).", "r²SCAN relaxation, 2 runs (288 to 291 atoms): 504 to 512 s each on 16 vCPUs (AMD EPYC).", "r²SCAN single point (291 atoms): 1,486 s on 16 vCPUs (AMD EPYC).", "r²SCAN single point (288 atoms): 237 s on 16 vCPUs (AMD EPYC)."]}